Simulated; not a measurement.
{"formula": "C10H12Br4N2Pb", "space_group": "C2/m", "property": "electric field gradients and quadrupole couplings", "method": {"name": "r²SCAN+rVV10", "program": "dft", "known_error": "In our tests on 74 crystals, 83 quadrupole couplings of various elements lay typically 10% from the measured ones, and within 25% four times in five, though small ones can be far off."}, "notes": ["The gradients are for atoms at rest. Vzz is the tensor's principal value of largest size. A coupling is the size of eQVzz/h, for the isotope's tabulated quadrupole moment Q (Stone, IAEA, INDC(NDS)-0833, 2021). A site's number counts its element's sites in the structure's order.", "Spin–orbit coupling is left out, which can move the gradients at and beside Pb. In our tests it moved some heavy elements' by next to nothing, and Bi's in Bi₂Se₃ by over half.", "We haven't compared a gradient at Pb with measurement, so the known error doesn't cover it.", "Our tests had no ²H, and no ¹⁴N in a molecule. Where water or a CH₃, NH₃ or NH₄ group turns, a measured coupling is an average, and can be far smaller."], "caution": "Some of these results are doubtful; see the notes after them.", "values": {"sites": {"N": {"Vzz_1e21_V_per_m2": 2.03, "asymmetry": 0.24, "isotope": "14N", "quadrupole_coupling_size_MHz": 1.0, "highest_NQR_line_MHz": 0.81}, "H1": {"Vzz_1e21_V_per_m2": 2.63, "asymmetry": 0.04, "isotope": "2H", "quadrupole_coupling_size_MHz": 0.182, "highest_NQR_line_MHz": 0.138}, "H2": {"Vzz_1e21_V_per_m2": 2.78, "asymmetry": 0.03, "isotope": "2H", "quadrupole_coupling_size_MHz": 0.192, "highest_NQR_line_MHz": 0.146}, "H3": {"Vzz_1e21_V_per_m2": 2.62, "asymmetry": 0.05, "isotope": "2H", "quadrupole_coupling_size_MHz": 0.181, "highest_NQR_line_MHz": 0.138}, "H4": {"Vzz_1e21_V_per_m2": 2.79, "asymmetry": 0.06, "isotope": "2H", "quadrupole_coupling_size_MHz": 0.193, "highest_NQR_line_MHz": 0.147}, "H5": {"Vzz_1e21_V_per_m2": 2.24, "asymmetry": 0.19, "isotope": "2H", "quadrupole_coupling_size_MHz": 0.155, "highest_NQR_line_MHz": 0.123}, "H6": {"Vzz_1e21_V_per_m2": 2.74, "asymmetry": 0.06, "isotope": "2H", "quadrupole_coupling_size_MHz": 0.19, "highest_NQR_line_MHz": 0.145}, "Pb": {"Vzz_1e21_V_per_m2": -2.98, "asymmetry": 0.4}, "C1": {"Vzz_1e21_V_per_m2": 4.06, "asymmetry": 0.18}, "C2": {"Vzz_1e21_V_per_m2": 3.46, "asymmetry": 0.87}, "C3": {"Vzz_1e21_V_per_m2": -2.81, "asymmetry": 0.2}, "C4": {"Vzz_1e21_V_per_m2": 2.69, "asymmetry": 0.52}, "C5": {"Vzz_1e21_V_per_m2": 1.58, "asymmetry": 0.46}, "Br1": {"Vzz_1e21_V_per_m2": 22.6, "asymmetry": 0.09, "Vzz_axis": "along c (towards a neighbouring Pb)", "isotope": "79Br", "quadrupole_coupling_size_MHz": 168, "highest_NQR_line_MHz": 84.4}, "Br2": {"Vzz_1e21_V_per_m2": -11.8, "asymmetry": 0.11, "Vzz_axis": "at 86° to the line to its nearest atom, an H", "isotope": "79Br", "quadrupole_coupling_size_MHz": 88.4, "highest_NQR_line_MHz": 44.3}, "Br3": {"Vzz_1e21_V_per_m2": 9.68, "asymmetry": 0.6, "Vzz_axis": "at 50° to the line to its nearest atom, an H", "isotope": "79Br", "quadrupole_coupling_size_MHz": 72.2, "highest_NQR_line_MHz": 38.2}}}, "structure": {"cell": {"a": 9.33, "b": 27.819, "c": 6.011, "beta": 102.79}, "sites": [["N", "8j", 0.0896, 0.1531, 0.3546], ["H", "8j", 0.0021, 0.0443, 0.26], ["H", "8j", 0.0737, 0.316, 0.3543], ["H", "8j", 0.1644, 0.0457, 0.4781], ["H", "8j", 0.1564, 0.2395, 0.2111], ["H", "8j", 0.1566, 0.153, 0.2351], ["H", "8j", 0.164, 0.0729, 0.2112], ["Pb", "4g", 0, 0.4212, 0], ["C", "8j", 0.0428, 0.282, 0.4172], ["C", "8j", 0.0479, 0.1112, 0.4222], ["C", "8j", 0.0459, 0.1965, 0.4206], ["C", "8j", 0.0886, 0.2398, 0.3362], ["C", "8j", 0.098, 0.0662, 0.3362], ["Br", "4h", 0, 0.4145, 0.5], ["Br", "4i", 0.2668, 0, 0.9093], ["Br", "8j", 0.2346, 0.3444, 0.0455]], "relaxed_in": "r²SCAN+rVV10", "starting_structure": "a measured one from the Crystallography Open Database"}, "ground_state": {"method": "r²SCAN+rVV10", "program": "dft", "energy_above_hull_meV_per_atom": 160, "magnetic_order": "none"}, "notes_on_the_results": {"notes": ["By Löwdin's projections, Br1's p orbital along the axis of Vzz holds 1.66 electrons, and the two across it 1.94 each on average; Br2's p orbital along the axis of Vzz holds 1.93 electrons, and the two across it 1.79 each on average; Br3's p orbital along the axis of Vzz holds 1.78 electrons, and the two across it 1.91 each on average. These counts move charge from anions to cations, so they compare only between sites with like neighbours, and to about 0.03 electron. In our tests such counts followed large changes of a gradient, but not always those of about 10%.", "Where the asymmetry is near 1, Vzz's sign and axis say little.", "The remaining notes are on the crystal's structure and ground state.", "Spin–orbit coupling narrows the gap in r²SCAN+rVV10 little, if at all. In our tests on such compounds of Pb, Bi or Po, that gap was typically 20 to 30% narrower than HSE06's, which may itself be too wide."]}, "run_times": {"this_property": ["r²SCAN+rVV10 single point with electric field gradients (58 atoms, 48 k-points): 32 s on 16 vCPUs (AMD EPYC).", "r²SCAN+rVV10 single point (58 atoms, 48 k-points): 37 s on 16 vCPUs (AMD EPYC).", "Together these used 18 vCPU-minutes."]}}